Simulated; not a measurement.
{"formula": "TaP4S4Cl5", "space_group": "P-1", "property": "Bader charges", "method": {"name": "r²SCAN+rVV10, with Bader's analysis of the density", "program": "our DFT code", "known_error": "In our tests on over 100 crystals, our DFT code's and VASP's mean charges of an element differed by 0.01 e in the median, and by about 0.3 e at most, in perchlorates, where our DFT code's match a calculation with all the electrons."}, "notes": ["Sites are numbered by element in the order of the structure's list, and are given only where an element's atoms differ by 0.05 e or more.", "A Bader charge is not an oxidation state: in a salt it's usually smaller, and in an alloy it also counts how the atoms share the space.", "Our own script averages the atoms' charges, and gives any maximum of the density on a bond between two like atoms of a non-metal or metalloid to those atoms.", "The values leave out spin–orbit coupling."], "caution": "The crystal's structure or ground state is in some doubt; see the notes after the results.", "values": {"mean_charges_e": {"Ta": 2.52, "P": 0.64, "S": -0.59, "Cl": -0.54}, "charges_of_unlike_sites_e": {"P1": 0.66, "P2": 0.7, "P3": 0.53, "P4": 0.65}, "mean_basin_volumes_Å3": {"Ta": 11.1, "P": 19.0, "S": 27.3, "Cl": 30.5}}, "structure": {"cell": {"a": 6.524, "b": 9.055, "c": 13.057, "alpha": 77.88, "beta": 87.64, "gamma": 69.07}, "sites": [["Ta", "2i", 0.1294, 0.259, 0.3359], ["P", "2i", 0.0784, 0.0662, 0.8368], ["P", "2i", 0.1242, 0.6087, 0.0688], ["P", "2i", 0.1222, 0.5615, 0.2533], ["P", "2i", 0.3132, 0.8328, 0.171], ["S", "2i", 0.1383, 0.1647, 0.9618], ["S", "2i", 0.1422, 0.2406, 0.7161], ["S", "2i", 0.379, 0.703, 0.0484], ["S", "2i", 0.3792, 0.626, 0.2944], ["Cl", "2i", 0.1306, 0.6176, 0.5532], ["Cl", "2i", 0.1451, 0.6535, 0.7966], ["Cl", "2i", 0.1295, 0.0015, 0.384], ["Cl", "2i", 0.3914, 0.2097, 0.2062], ["Cl", "2i", 0.4056, 0.2403, 0.4493]], "relaxed_in": "r²SCAN+rVV10", "starting_structure": "a calculated one from the Materials Project"}, "ground_state": {"method": "r²SCAN+rVV10", "program": "our DFT code", "energy_above_hull_meV_per_atom": 7, "magnetic_order": "none"}, "notes_on_the_results": {"notes": ["The remaining notes are on the crystal's structure and ground state.", "In our tests on crystals of molecules, so narrow a gap in r²SCAN+rVV10 was typically 25 to 40% narrower than HSE06's."]}, "run_times": {"this_property": ["Our DFT code, r²SCAN+rVV10 single point with Bader charges (28 atoms, 64 k-points): 45 s on 16 vCPUs (AMD EPYC)."]}}